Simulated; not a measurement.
{"material": "amorphous Ge₂₅Sb₂₁Se₅₄", "family": "infrared chalcogenide glasses", "design": {"base": "Se", "second": "Sb", "second_percent": 21, "third": "Ge", "third_percent": 25, "fourth": null, "fourth_percent": 0}, "nominal_atomic_percent": {"Ge": 25.0, "Sb": 21.0, "Se": 54.0}, "method": "One cell of this glass, which learned potentials quenched from the melt and DFT then relaxed. One cell's values scatter about the glass's. The melts were cooled under a load, which was chosen to bring six trial glasses near their measured densities. So fast a quench leaves more disorder than a real glass has, and the composition may really crystallise or unmix. VASP then calculated the cells in r²SCAN+rVV10 at one k-point, without spin. A cell counts as relaxed if no force is over 0.15 eV/Å. A learned potential proposes how the ions follow a strain or a field, and directions in which it slides are pinned. That can leave one cell's modulus a fifth too high. The moduli are Voigt's averages, an upper bound. Neighbours are counted within 0.4 Å of the sum of their covalent radii but not across four-membered rings, and their means are over the atoms. The mean bond length averages each kind of bond's median. The formation energy is from the elements' crystals and molecules, whose runs had their own cutoff and k-meshes, with no correction. The electrons' responses are plain r²SCAN's. The spectrum is of independent electrons on a finer mesh, with the empty bands raised by HSE06's shift. Tauc's line is fitted where α is 100,000 to 400,000 per cm. The index is at 1550 nm, from that spectrum alone. The index leaves out the defects' absorption, below the Tauc gap or under 0.25 eV in r²SCAN. A nearly gapless cell's index can be a fifth from the others'.", "check_against_measurements": {"summary": "Against measurements on chalcogenide films and glasses, this method's mean error, and its root-mean-square error in a change, were: density 3% low and 4% (32 cases, and 1 with no value); Young's modulus 14% low and 20% (32 cases); index 7% high and 11% (18 cases); dielectric constant κ 4% high and 24% (8 cases, and 2 with no value); Tauc gap 22% low and 29% (27 cases). Over amorphous materials of all sorts, they were 1% high and 2% for 50 bond lengths, and 1% high and 13% for 53 coordination numbers. Between like materials the Tauc gap did no better than predicting no change. There were too few cases to judge dielectric constant κ. No formation energy or thermal conductivity was compared.", "properties": {"density": {"bar": "met", "least_change_taken_as_resolved": "10%"}, "Young's modulus": {"bar": "missed, with an error in a change of 20%, against a bar of 13% and 44% for predicting no change", "least_change_taken_as_resolved": "22%"}, "refractive index": {"bar": "missed, with an error in a change of 11%, against a bar of 3.5% and 22% for predicting no change", "least_change_taken_as_resolved": "13%"}, "mean bond length": {"bar": "missed, with an error in a change of 2.7% among films, against a bar of 2% and 22% for predicting no change", "least_change_taken_as_resolved": "4%"}, "mean coordination number": {"bar": "missed, with an error in a change of 13% (15% among films), against a bar of 10% and 69% for predicting no change", "least_change_taken_as_resolved": "17%"}}, "failed": {"Tauc gap, between like materials": "an error in a change of 29%, against a bar of 9% and 24% for predicting no change"}}, "atoms_in_the_cell": {"Ge": 26, "Sb": 22, "Se": 56}, "density_g_per_cm3": 4.999, "youngs_modulus_gpa": 23.682, "mean_coordination": 2.712, "mean_bond_length_angstrom": 2.533, "formation_energy_ev_per_atom": -0.15, "static_dielectric_constant": 19.305, "refractive_index": 3.356, "tauc_gap_ev": 1.101, "bulk_modulus_gpa": 17.43, "shear_modulus_gpa": 9.298, "electronic_dielectric_constant": 10.653, "hse06_gap_between_levels_at_gamma_ev": 0.871, "failures": [], "structure_from_the_learned_potential": {"cubic_cell_side_angstrom": 14.452, "positions_angstrom": {"Ge": [[14.301, 13.658, 5.014], [11.42, 2.006, 4.25], [12.798, 1.236, 7.669], [1.204, 2.618, 4.206], [4.785, 9.651, 0.312], [10.105, 11.288, 6.998], [12.511, 14.384, 3.443], [13.096, 3.898, 10.12], [11.191, 12.312, 3.557], [12.183, 5.532, 3.1], [6.098, 12.77, 2.513], [9.63, 7.809, 3.795], [5.333, 12.087, 0.217], [0.337, 7.792, 4.414], [1.713, 5.827, 1.503], [7.135, 12.608, 13.054], [1.887, 1.938, 7.415], [0.869, 8.118, 8.065], [7.889, 10.271, 13.502], [3.347, 9.257, 10.515], [3.194, 8.927, 13.039], [6.554, 5.071, 8.492], [1.602, 11.843, 12.408], [3.255, 13.141, 13.798], [10.47, 11.672, 1.223], [5.373, 12.497, 5.544]], "Sb": [[7.877, 6.282, 11.239], [4.323, 6.183, 3.178], [6.813, 2.703, 12.732], [11.818, 7.559, 9.363], [3.942, 9.067, 2.819], [2.271, 11.614, 9.809], [0.517, 6.508, 12.303], [11.69, 11.577, 12.469], [10.539, 4.274, 13.702], [4.694, 9.023, 6.703], [3.56, 3.231, 0.973], [9.984, 3.466, 7.146], [8.596, 11.623, 10.086], [6.701, 5.546, 4.786], [7.2, 2.034, 2.192], [5.672, 1.675, 6.561], [14.436, 12.912, 0.883], [14.283, 10.566, 8.491], [4.921, 13.959, 10.38], [12.622, 10.089, 4.06], [9.722, 6.94, 0.198], [0.45, 2.682, 13.071]], "Se": [[7.218, 0.735, 11.113], [0.431, 11.363, 4.604], [2.975, 6.57, 13.396], [8.427, 6.531, 8.705], [5.464, 5.007, 1.114], [12.226, 10.319, 0.218], [5.343, 8.895, 9.218], [0.127, 5.346, 3.609], [11.093, 6.127, 5.055], [9.541, 9.682, 11.726], [9.03, 3.91, 11.49], [3.419, 0.538, 12.239], [13.352, 9.284, 10.569], [14.156, 13.299, 12.734], [6.503, 8.307, 13.717], [3.973, 2.003, 8.58], [14.166, 4.885, 14.391], [5.443, 11.654, 11.468], [2.311, 7.695, 6.134], [10.905, 12.271, 9.051], [7.798, 7.739, 5.495], [6.525, 10.975, 4.102], [2.182, 7.245, 9.859], [11.546, 9.504, 6.361], [11.581, 3.38, 2.286], [1.646, 3.938, 6.282], [5.572, 5.2, 10.656], [4.985, 5.466, 6.821], [8.791, 2.262, 0.052], [10.228, 13.221, 13.862], [12.787, 3.001, 5.994], [1.398, 8.31, 2.164], [0.281, 1.401, 9.088], [13.01, 0.594, 1.251], [13.634, 6.436, 7.847], [12.888, 13.454, 6.903], [9.237, 1.959, 5.182], [1.951, 0.295, 5.608], [6.661, 13.78, 7.16], [3.582, 2.966, 3.507], [8.152, 14.058, 2.379], [12.678, 2.172, 11.921], [3.578, 11.388, 6.634], [1.007, 9.792, 13.493], [12.033, 5.911, 11.429], [9.499, 12.698, 5.174], [12.096, 7.163, 1.37], [8.52, 6.136, 2.303], [10.804, 1.628, 8.867], [4.617, 14.05, 3.921], [8.104, 10.317, 7.879], [2.165, 14.269, 1.153], [5.378, 1.27, 0.49], [8.65, 10.17, 1.354], [1.129, 4.274, 11.032], [7.494, 2.823, 8.254]]}}, "structure_relaxed_by_dft": {"cubic_cell_side_angstrom": 14.4, "positions_angstrom": {"Ge": [[0.279, 13.718, 4.689], [11.397, 1.868, 4.307], [12.833, 1.203, 7.529], [1.561, 2.299, 4.669], [4.704, 9.545, 0.348], [10.165, 11.254, 6.892], [12.617, 14.328, 3.372], [13.009, 3.873, 10.002], [11.164, 12.317, 3.435], [12.029, 5.386, 3.116], [5.924, 12.621, 2.538], [9.575, 7.881, 3.828], [5.282, 11.966, 0.214], [0.102, 7.493, 4.278], [1.567, 5.638, 1.406], [7.089, 12.689, 13.058], [2.06, 2.14, 7.903], [0.952, 8.046, 7.775], [7.815, 10.307, 13.408], [3.558, 9.22, 10.459], [3.197, 8.866, 12.972], [6.656, 5.043, 8.495], [1.578, 11.747, 12.282], [3.211, 13.019, 13.696], [10.454, 11.606, 1.134], [5.135, 12.458, 5.601]], "Sb": [[7.975, 6.315, 11.231], [4.269, 6.143, 3.335], [6.743, 2.697, 12.649], [11.796, 7.659, 9.273], [3.797, 9.032, 2.847], [2.396, 11.545, 9.711], [0.65, 6.589, 11.935], [11.69, 11.475, 12.301], [10.435, 4.067, 13.802], [4.572, 8.858, 7.013], [3.458, 3.192, 1.171], [9.969, 3.486, 7.145], [8.582, 11.674, 9.95], [6.693, 5.52, 4.859], [7.102, 1.944, 2.279], [5.253, 1.667, 6.711], [14.188, 12.961, 0.764], [0.008, 10.559, 8.295], [4.791, 13.983, 10.302], [12.554, 10.065, 3.899], [9.691, 6.866, 0.177], [0.417, 2.825, 13.038]], "Se": [[7.12, 0.749, 11.023], [0.405, 11.258, 4.362], [2.956, 6.486, 13.265], [8.489, 6.565, 8.695], [5.345, 5.01, 1.194], [12.147, 10.175, 0.101], [5.662, 8.947, 9.383], [0.004, 5.028, 3.509], [10.902, 6.048, 5.036], [9.454, 9.687, 11.609], [9.04, 3.863, 11.52], [3.349, 0.569, 12.257], [13.458, 9.354, 10.406], [14.102, 13.254, 12.541], [6.468, 8.305, 13.605], [4.119, 2.397, 9.078], [14.04, 5.098, 14.18], [5.445, 11.702, 11.436], [2.091, 7.447, 5.737], [10.88, 12.398, 8.891], [7.751, 7.749, 5.514], [6.275, 10.847, 4.167], [2.371, 7.249, 9.577], [11.665, 9.509, 6.314], [11.184, 3.312, 2.342], [1.617, 3.987, 6.586], [5.665, 5.239, 10.661], [5.003, 5.487, 6.903], [8.665, 2.157, 0.076], [10.293, 13.175, 13.733], [12.794, 3.023, 5.924], [1.307, 8.074, 2.055], [0.226, 1.314, 9.177], [12.912, 0.779, 1.117], [13.542, 6.446, 7.758], [12.922, 13.502, 6.512], [9.269, 1.752, 5.342], [2.726, 0.512, 6.296], [6.462, 13.81, 7.2], [3.773, 3.048, 3.711], [8.004, 13.894, 2.332], [12.562, 2.31, 11.936], [3.471, 11.198, 6.762], [1.003, 9.743, 13.471], [11.958, 5.979, 11.27], [9.379, 12.478, 5.02], [11.953, 7.111, 1.472], [8.265, 6.425, 2.24], [10.919, 1.656, 8.856], [4.46, 13.989, 3.845], [8.158, 10.324, 7.796], [2.097, 14.054, 1.157], [5.301, 1.275, 0.551], [8.616, 10.133, 1.296], [1.176, 4.22, 10.889], [7.581, 2.861, 8.226]]}}, "run_times": ["melt and quench on a learned NEP in LAMMPS, and an anneal on PET-MAD-S 1.6, 6 runs (96 to 104 atoms): 1,129 to 1,250 s each on 4 vCPUs (AMD EPYC).", "r²SCAN+rVV10 relaxation in VASP, 6 runs (96 to 104 atoms): 966 to 2,566 s each on 16 vCPUs (AMD EPYC, Intel Xeon).", "r²SCAN response to a field in VASP, 4 runs (96 to 104 atoms): 1,918 to 2,764 s each on 16 vCPUs (AMD EPYC, Intel Xeon).", "r²SCAN+rVV10 force constants in VASP, 4 runs (96 to 104 atoms): 573 to 796 s each on 16 vCPUs (AMD EPYC).", "r²SCAN+rVV10 elastic constants in VASP, 6 runs (96 to 104 atoms): 739 to 1,264 s each on 16 vCPUs (AMD EPYC, Intel Xeon).", "HSE06 levels in VASP, 4 runs (96 to 104 atoms): 164 to 186 s each on 16 vCPUs (AMD EPYC).", "r²SCAN optical spectrum in VASP, 4 runs (96 to 104 atoms): 365 to 887 s each on 16 vCPUs (AMD EPYC, Intel Xeon)."]}